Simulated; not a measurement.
{"formula": "NbOICl2", "space_group": "C2", "property": "refractive index and optical absorption", "method": {"name": "r²SCAN+rVV10 by independent particles, moved to HSE06's gap, without excitons, local fields, phonons or spin–orbit coupling", "program": "dft", "known_error": "In our tests on 54 crystals with direct gaps over 1.2 eV, it missed the refractive index measured below the gap by 3% on average, while Abbe numbers were about a quarter too high, and absorption near the edge was often only half the measured."}, "notes": ["Local fields would lower the index and the absorption most for light polarised perpendicular to its chains. If p, d or f levels of I form a band edge, spin–orbit coupling mixes them, which can brighten a weak or forbidden transition, though not one that parity forbids, and can shrink the spread between polarisations.", "The onsets share the error of HSE06's gap. In our tests on 25 oxides of early transition metals to which it gave 2 to 4 eV, HSE06 missed the measured gap, mostly an edge of absorption, by 0.4 eV on average, and was usually too wide.", "Coordinates of k are in the reciprocal axes of the conventional cell.", "The remaining notes are on the crystal's structure and ground state.", "The gap of a halide in r²SCAN+rVV10 is typically 25 to 35% too narrow, by our tests."], "caution": "Some of these results are doubtful; see the notes after them.", "structure": {"cell": {"a": 13.815, "b": 3.873, "c": 11.605, "beta": 123.04}, "sites": [["Nb", "4c", 0.1283, 0, 0.1934], ["O", "4c", 0.1196, 0.5365, 0.1771], ["I", "4c", 0.1464, 0.5426, 0.6969], ["Cl", "4c", 0.0922, 0.0491, 0.9538], ["Cl", "4c", 0.1211, 0.0434, 0.3855]], "relaxed_in": "r²SCAN+rVV10", "starting_structure": "a calculated one from the Open Quantum Materials Database"}, "values": {"refractive_index_at_long_wavelengths": 2.35, "electronic_permittivity": 5.53, "refractive_index_at_589_nm": 2.74, "refractive_index_at_589_nm_by_polarisation": {"at 13° from c": 2.33, "along b": 2.65, "at 20° from a": 3.17}, "birefringence_at_long_wavelengths": 0.414, "birefringence_at_589_nm": 0.845, "abbe_number": null, "onset_of_direct_absorption_at_1_per_μm_eV": 2.23, "onset_above_band_gap_eV": 0.11, "onset_of_direct_absorption_at_10_per_μm_eV": 2.58, "direct_absorption_at_589_nm_per_μm": 0, "efficiency_of_an_ideal_solar_cell_0.5_μm_thick_by_direct_absorption_percent": 17.3}, "ground_state": {"method": "r²SCAN+rVV10", "program": "dft", "energy_above_hull_meV_per_atom": 3, "magnetic_order": "none"}, "notes_on_the_results": {"notes": ["Every transition is moved up by 0.57 eV, which makes the least direct gap 2.14 eV, as in HSE06. That is also its band gap, to within 0.02 eV.", "The transition across r²SCAN+rVV10's least direct gap, at a point near k = (0.27, 0, −0.13), is weak: its Kane energy 2|p|²/m is 0.03 eV, as a mean over polarisations. The first transition at that point whose mean Kane energy is 1 eV or more lies 0.76 eV higher.", "Some polarisation reaches 1 per μm at 2.21 eV, and at 2.48 eV all of them do, a spread of 0.27 eV. The first polarisation lies along b and the last along c, 90° apart.", "Up to 9 eV, the mean ε₂, smoothed by 0.1 eV, has peaks of 9.3 at 2.9 eV, 5.1 at 4.8 eV and 5.9 at 6.3 eV.", "The mean index rises by 0.5531 from 656 to 486 nm, for an Abbe number of 3.2, which doesn't count, since the crystal absorbs at or near those wavelengths.", "Sunlight (AM1.5G) offers 12.0 mA/cm² above the band gap of 2.12 eV, of which a film 500 nm thick on a mirror, with no reflection at its front, absorbs 10.3. With only the radiative loss of a perfect absorber with that gap, a film's efficiency would be 17.3%.", "Spin–orbit coupling, which is left out, narrows the least direct gap by 0.09 eV, and may move the onsets by as much. The absorption at 589 nm could then be much stronger."]}, "run_times": {"this_property": ["HSE06 single point with band energies (10 atoms, 36 k-points, bands at 5 k-points): 21 s on 16 vCPUs (Intel Xeon).", "r²SCAN+rVV10 single point with independent-particle optics (10 atoms, 81 k-points, 108 bands, k·p interpolation between the k-points): 1.7 min on 4 vCPUs (Intel Xeon).", "r²SCAN+rVV10 single point with independent-particle optics (10 atoms, 81 k-points, 1 k-point for the optics, 29 empty bands): 76 s on 4 vCPUs (Intel Xeon).", "Together these used 18 vCPU-minutes."]}}